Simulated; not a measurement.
{"formula": "RuIrGa2", "space_group": "Fm-3m", "property": "Mössbauer parameters", "of": {"nucleus": "99Ru"}, "method": {"name": "r²SCAN", "program": "dft", "known_error": "In our tests its isomer shifts missed 11 measured ones by 0.06 mm/s on average, of a range of 1.9."}, "notes": ["The parameters are for atoms at rest. Velocities are for the γ ray of 89.4 keV.", "The isomer shift is against Ru metal, from the density at the nucleus by a straight line that is fitted to the measured shifts of 11 sites. Four of those are complex ions, which we calculated in salts of our own choice.", "The values leave out spin–orbit coupling."], "values": {"sites": {"Ru": {"isomer_shift_mm_per_s": -0.67, "quadrupole_coupling_mm_per_s": 0}}}, "structure": {"cell": {"a": 6.013}, "sites": [["Ru", "4a", 0, 0, 0], ["Ir", "4b", 0.5, 0.5, 0.5], ["Ga", "8c", 0.25, 0.25, 0.25]], "relaxed_in": "r²SCAN", "starting_structure": "a calculated one from the Open Quantum Materials Database"}, "ground_state": {"method": "r²SCAN", "program": "dft", "energy_above_hull_meV_per_atom": 0, "magnetic_order": "none"}, "notes_on_the_results": {"notes": ["By Löwdin's projections, Ru's d orbitals hold 7.58 electrons. These counts move charge from anions to cations, so they compare only between sites with like neighbours, and to about 0.03 electron."]}, "run_times": {"this_property": ["r²SCAN single point with electric field gradients, 2 runs (4 atoms): 12 s (19×19×19 k-mesh) and 21 s (26×26×26 k-mesh) on 4 vCPUs (AMD EPYC).", "r²SCAN single point (4 atoms, 16×16×16 k-mesh): 9 s on 4 vCPUs (AMD EPYC).", "Together these used 2.8 vCPU-minutes."]}}